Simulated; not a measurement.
{"formula": "Mg3AgIn2", "space_group": "P4/mmm", "property": "relaxed structure and formation energy", "method": {"name": "r²SCAN", "program": "dft", "known_error": "On alloys and other crystals with few anions or none in our tests, it missed measured formation enthalpies by 0.05 eV per atom and volumes by 1.5% on average. Its competing phases and elements may have used any of our builds. Put on one zero, their energies agreed within 0.13 meV per atom in nine of ten, but about one magnetic run in fifty ended in another state."}, "notes": ["DFT took every step of the relaxation. No distortion of lower symmetry was looked for, except any that an order of spins or orbitals brings, so the crystal may be unstable against one.", "The hull is built from a list of measured and predicted phases of these elements, in the same method. Most of those were relaxed by a learned potential and then loosely by DFT, which in a few left the potential's cell as it was.", "In our tests the cohesive energies of 22 transition metals missed by 0.4 eV per atom on average, and a compound carries its elements' errors in proportion.", "The states at the Fermi level are averaged over about 0.1 eV.", "A label such as Mg1 counts that element's sites, in the structure's order.", "The formation energy is relative to hcp Mg, fcc Ag and tetragonal In.", "Our list of phases has no other structure of this formula, so none was compared."], "caution": "Some of these results are doubtful; see the notes after them.", "values": {"formation_energy_eV_per_atom": -0.143, "energy_above_hull_meV_per_atom": 18, "cohesive_energy_eV_per_atom": 2.28, "band_gap_eV": 0.0, "states_at_fermi_level_per_eV_per_atom": 0.36, "unenhanced_sommerfeld_coefficient_mJ_per_K2_per_mol_of_atoms": 0.85, "density_g_per_cm3": 5.37, "volume_Å3_per_atom": 21.16, "magnetic_order": "none", "dimensions_of_bonding": 3, "is_polar": false, "nearest_neighbours_Å": {"Mg–Ag": 2.86, "Mg–In": 3.12}, "neighbours": {"Mg1": "8 In at 3.12 Å and 4 Mg at 3.32 Å [cuboctahedron]", "Mg2": "4 Ag at 2.86 Å, 4 In at 3.13 Å and 5 Mg (1 at 3.26 and 4 at 3.32 Å)", "Ag": "8 Mg at 2.86 Å and 4 Ag at 3.32 Å", "In": "8 Mg (4 at 3.12 and 4 at 3.13 Å) and 4 In at 3.32 Å"}, "shortest_distances_of_other_pairs_Å": {"Ag–In": 3.71}, "lowest_mixture_of_other_formulas": [{"formula": "MgIn", "space_group": "P4/mmm", "share_of_atoms": 0.667, "formation_energy_eV_per_atom": -0.136, "structure_is_from": "the Materials Project"}, {"formula": "MgAg", "space_group": "Pm-3m", "share_of_atoms": 0.333, "formation_energy_eV_per_atom": -0.212, "structure_is_by_analogy": true}], "energy_above_that_mixture_meV_per_atom": 18}, "structure": {"cell": {"a": 3.32, "c": 11.517}, "sites": [["Mg", "1a", 0, 0, 0], ["Mg", "2g", 0, 0, 0.3583], ["Ag", "1d", 0.5, 0.5, 0.5], ["In", "2h", 0.5, 0.5, 0.1781]], "relaxed_in": "r²SCAN", "before_relaxation": {"source": "a calculated one from the Alexandria database", "space_group": "P4/mmm", "cell": {"a": 3.593, "c": 10.113}, "sites": [["Mg", "1a", 0, 0, 0], ["Mg", "2g", 0, 0, 0.3518], ["Ag", "1d", 0.5, 0.5, 0.5], ["In", "2h", 0.5, 0.5, 0.1789]]}}, "notes_on_the_results": {"notes": ["The crystal's relaxation moved far from the starting structure.", "Started from a learned potential's guess instead, DFT relaxes the crystal into another form, which isn't clearly lower.", "The relaxed crystal is itself among the listed phases, one from Alexandria.", "No moments survive from a start with parallel spins."]}, "run_times": {"relaxation_and_ground_state": ["The learned potential PET-MAD, first guess at the structure, which DFT may not use (6 atoms): 13 s on 4 vCPUs (AMD EPYC).", "r²SCAN single point, 8 runs (6 atoms): from 7 s (256 k-points, light settings) to 12 s (726 k-points) on 4 vCPUs (AMD EPYC), summing to 78 s.", "r²SCAN relaxation, 4 runs (6 atoms): from 10 s (128 k-points, 4 steps) to 49 s (288 k-points, 18 steps) on 4 vCPUs (AMD EPYC), summing to 1.7 min.", "r²SCAN relaxation (6 atoms, 676 k-points, 5 steps): 10 s on 16 vCPUs (AMD EPYC).", "r²SCAN single point with band energies (6 atoms, 392 k-points, bands at 164 k-points): 17 s on 4 vCPUs (AMD EPYC).", "Together these used 17 vCPU-minutes."]}}